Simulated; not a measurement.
{"formula": "Sc3PuS4", "space_group": "R-3m", "property": "relaxed structure and formation energy", "method": {"name": "r²SCAN", "program": "dft", "known_error": "On compounds of Pa to Cm in our tests, with or without rVV10, it missed over 50 measured formation enthalpies by 0.07 to 0.08 eV per atom and 147 volumes by 2.2% on average."}, "notes": ["A learned potential took the relaxation's first steps, and DFT finished it. No distortion of lower symmetry was looked for, except any that an order of spins or orbitals brings, so the crystal may be unstable against one.", "The values with spin–orbit coupling rest on a further run, with no atom moved and the spins started along c. All the others leave it out. With Pa to Cm we haven't tested the coupling's effect on the formation energy against measurement, and it can differ much between functionals and between programs.", "The hull is built from a list of measured and predicted phases of these elements, in the same method. Most of those were relaxed by a learned potential and then loosely by DFT, which in a few left the potential's cell as it was.", "In our tests the cohesive energies of 22 transition metals missed by 0.4 eV per atom on average, and a compound carries its elements' errors in proportion.", "In our tests the cohesive energies of Th to Cm missed by up to 1 eV per atom.", "The density takes Pu's mass number as 244.", "The states at the Fermi level are averaged over about 0.1 eV.", "A label such as Sc1 counts that element's sites, in the structure's order.", "Our list of phases has no other structure of this formula, so none was compared.", "A partly filled 5f shell has several states in r²SCAN, and a calculation can end in one that is up to 0.1 eV per atom above the lowest, with another gap and another ranking of the magnetic orders. In our tests, r²SCAN's volumes for metals with moments on plutonium ran from 6% too small to 10% too large.", "The moments on plutonium are the spins alone, without the orbital moment, which opposes the spin and is usually as large or larger. The real moments on plutonium, and their order, may be quite different, and in many such metals they vanish. With five 5f electrons plutonium's real moment is about 1 μB at most, and with six it is zero, so a larger spin here doesn't mean a larger real moment.", "Plutonium has no stable isotope, so this crystal is radioactive.", "DFT can miss strong correlation in the 5f bands of plutonium, so the real states at the Fermi level may be quite different.", "r²SCAN can give a metal moments that are too large, or that the real one lacks, and can choose the wrong order."], "structure": {"cell": {"a": 3.722, "c": 37.61}, "sites": [["Sc", "3a", 0, 0, 0], ["Sc", "6c", 0, 0, 0.2536], ["Pu", "3b", 0, 0, 0.5], ["S", "6c", 0, 0, 0.1185], ["S", "6c", 0, 0, 0.373]], "relaxed_in": "r²SCAN", "before_relaxation": {"source": "a calculated one from the Alexandria database", "space_group": "R-3m", "cell": {"a": 3.747, "c": 36.932}, "sites": [["Sc", "3a", 0, 0, 0], ["Sc", "6c", 0, 0, 0.2519], ["Pu", "3b", 0, 0, 0.5], ["S", "6c", 0, 0, 0.1204], ["S", "6c", 0, 0, 0.3736]]}}, "values": {"formation_energy_eV_per_atom": -2.125, "energy_above_hull_meV_per_atom": 13, "cohesive_energy_eV_per_atom": 5.52, "band_gap_eV": 0.0, "states_at_fermi_level_per_eV_per_atom": 0.7, "unenhanced_sommerfeld_coefficient_mJ_per_K2_per_mol_of_atoms": 1.65, "density_g_per_cm3": 5.6, "volume_Å3_per_atom": 18.8, "magnetic_order": "ferromagnetic", "kind_of_order_is_decided_in_this_method": true, "net_moment_μB_per_formula_unit": 5.62, "formation_energy_with_spin_orbit_eV_per_atom": -2.112, "band_gap_with_spin_orbit_eV": 0.0, "states_at_fermi_level_with_spin_orbit_per_eV_per_atom": 0.7, "dimensions_of_bonding": 3, "is_polar": false, "nearest_neighbours_Å": {"Sc–S": 2.6, "Pu–S": 2.81}, "neighbours": {"Sc1": "6 S at 2.62 Å and 12 Sc (6 at 3.69 and 6 at 3.72 Å) [ScS₆ octahedron]", "Sc2": "6 S (3 at 2.60 and 3 at 2.63 Å) and 9 Sc (3 at 3.69 and 6 at 3.72 Å) [ScS₆ octahedron]", "Pu": "6 S at 2.81 Å [PuS₆ octahedron, angles 83 to 97°]", "S1": "3 Sc at 2.60 Å and 3 Pu at 2.81 Å", "S2": "6 Sc (3 at 2.62 and 3 at 2.63 Å)"}, "shortest_distances_of_other_pairs_Å": {"Pu–Pu": 3.72, "Sc–Pu": 3.91}, "lowest_mixture_of_other_formulas": [{"formula": "ScS", "space_group": "P6_3/mmc", "share_of_atoms": 0.5, "formation_energy_eV_per_atom": -2.123, "structure_is_by_analogy": true}, {"formula": "ScPuS2", "space_group": "R-3m", "share_of_atoms": 0.5, "formation_energy_eV_per_atom": -2.152, "structure_is_from": "Alexandria"}], "energy_above_that_mixture_meV_per_atom": 13}, "notes_on_the_results": {"notes": ["Through its 6 S, Sc1 shares edges with 12 Sc, and corners with 6 Sc (Sc–S–Sc 180°). Through its 6 S, Sc2 shares edges with 9 Sc and 3 Pu, and corners with 3 Sc (Sc–S–Sc 180°) and 3 Pu. Through its 6 S, Pu shares edges with 6 Sc and 6 Pu, and corners with 6 Sc.", "The formation energy is relative to hcp Sc (ferromagnetic in r²SCAN, unlike the real metal; the moments lower that metal by about 40 meV per Sc atom), distorted δ-Pu (not its usual form, antiferromagnetic in r²SCAN, unlike the real metal) and orthorhombic S₈.", "The relaxed crystal is itself among the listed phases, one from Alexandria."]}, "run_times": {"relaxation_and_ground_state": ["The learned potential PET-OMat, first guess at the structure, which DFT may not use (8 atoms): 10 s on 4 vCPUs (AMD EPYC).", "r²SCAN single point, 11 runs (spin-polarised): from 10 s (8 atoms, 100 k-points) to 29 s (16 atoms, 121 k-points, light settings) on 4 vCPUs (AMD EPYC), summing to 3.1 min.", "r²SCAN single point, 12 runs (spin-polarised): from 16 s (8 atoms, 675 k-points) to 3.5 min (32 atoms, 400 k-points, light settings) on 16 vCPUs (Intel Xeon), summing to 18 min.", "r²SCAN relaxation, 2 runs (spin-polarised): 1.7 min (8 atoms, 256 k-points, 8 steps) and 1.8 min (16 atoms, 338 k-points, 5 steps) on 16 vCPUs (Intel Xeon).", "r²SCAN single point with band energies (8 atoms, 784 k-points, bands at 160 k-points, spin-polarised): 47 s on 16 vCPUs (Intel Xeon).", "r²SCAN single point with density of states (8 atoms, 128 k-points, 1,024-point k-mesh for the density of states, spin-polarised): 20 s on 16 vCPUs (Intel Xeon).", "r²SCAN+SOC single point with density of states (8 atoms, 128 k-points, 1,024-point k-mesh for the density of states): 80 s on 16 vCPUs (Intel Xeon).", "Together these used 6.7 vCPU-hours."]}}